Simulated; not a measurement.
{"material": "amorphous Hf₆₁Ba₃₉ oxynitride with 44% N", "nominal_atomic_percent": {"Ba": 16.81, "Hf": 26.3, "N": 25.03, "O": 31.86}, "how_its_cells_were_made": "The learned potential PET-MAD-S 1.6 cooled 6 melts of about 100 atoms (starting temperature 4500 K) at 99 K/ps, with its pressure corrected to DFT's, to 45% of their starting temperature, and then to 300 K in a few ps. VASP, in r²SCAN+rVV10 without spin, then relaxed each glass's atoms and volume at 0 K. Springs kept the hot anions from pairing. So fast a quench leaves more disorder than a real glass has, and the composition may really crystallise or unmix.", "cell": "Number 5 of 6. One cell's values scatter about the glass's.", "atoms_in_the_cell": {"Ba": 17, "Hf": 25, "N": 24, "O": 31}, "structure": {"method": "A learned potential's quench, last relaxed in r²SCAN+rVV10 by our DFT code.", "cubic_cell_side_angstrom": 11.829, "positions_angstrom": {"Ba": [[7.28, 3.09, 1.29], [8.43, 8.46, 9.8], [2.61, 3.24, 0.27], [11.53, 9.11, 2.09], [4.47, 6.8, 8.27], [11.54, 3.83, 3.28], [8.34, 3.72, 9.48], [8.0, 10.05, 0.97], [4.97, 0.73, 1.42], [5.77, 9.59, 3.55], [5.54, 1.2, 5.58], [10.48, 1.1, 0.53], [8.18, 3.81, 4.61], [5.58, 6.22, 11.72], [11.22, 5.38, 11.21], [5.52, 6.11, 4.38], [5.21, 2.65, 9.54]], "Hf": [[7.9, 6.4, 7.38], [2.63, 0.48, 8.56], [5.42, 9.9, 7.45], [2.04, 0.29, 3.4], [8.7, 6.28, 1.45], [1.8, 11.59, 11.59], [9.56, 7.43, 4.47], [9.05, 0.37, 3.66], [4.63, 10.28, 10.59], [7.79, 0.04, 9.68], [9.0, 0.79, 6.96], [2.25, 9.53, 7.45], [10.56, 4.82, 6.95], [2.12, 4.32, 7.57], [1.07, 6.42, 5.37], [0.35, 1.47, 6.3], [11.75, 7.55, 8.21], [2.38, 9.16, 4.48], [11.52, 10.17, 5.81], [8.13, 9.39, 6.42], [3.21, 3.39, 4.22], [10.84, 11.17, 9.08], [0.0, 2.35, 9.36], [2.02, 7.99, 10.77], [2.67, 6.34, 2.15]], "N": [[9.79, 6.94, 7.94], [0.86, 10.51, 4.14], [0.63, 0.35, 10.05], [7.83, 7.24, 5.41], [6.7, 8.35, 7.65], [2.48, 4.4, 2.65], [0.68, 5.76, 7.45], [1.36, 11.47, 6.99], [6.59, 10.57, 5.93], [9.02, 10.78, 7.78], [2.67, 4.83, 5.68], [1.44, 2.39, 7.93], [9.48, 10.99, 10.59], [3.56, 0.38, 10.79], [3.57, 10.41, 8.68], [6.31, 10.53, 9.52], [8.54, 4.54, 6.93], [10.97, 5.9, 5.01], [10.57, 1.24, 8.18], [3.79, 9.1, 6.12], [0.94, 8.38, 6.08], [9.81, 9.33, 5.1], [1.5, 0.71, 1.51], [1.76, 7.44, 3.56]], "O": [[3.44, 10.54, 3.35], [7.52, 1.44, 8.19], [6.76, 5.76, 9.0], [10.63, 5.85, 1.81], [4.51, 6.92, 2.24], [1.42, 1.93, 4.62], [4.13, 1.36, 7.7], [10.79, 4.03, 8.89], [5.13, 3.54, 0.1], [0.01, 7.65, 10.24], [10.0, 11.14, 2.27], [9.09, 8.01, 2.6], [2.07, 6.42, 0.2], [11.6, 9.59, 8.06], [4.06, 8.24, 10.61], [1.68, 9.6, 0.0], [7.25, 11.78, 2.88], [3.42, 4.61, 8.99], [2.07, 7.93, 8.73], [9.47, 2.09, 2.81], [10.59, 0.31, 5.47], [7.76, 7.54, 0.21], [3.75, 1.45, 3.59], [7.47, 1.4, 11.1], [11.03, 3.15, 5.9], [0.17, 3.01, 11.26], [8.64, 4.78, 0.04], [5.42, 10.3, 0.63], [5.19, 3.66, 4.43], [8.1, 1.38, 5.24], [7.42, 5.38, 2.61]]}}, "density": {"method": "The volume that VASP's r²SCAN+rVV10 gave after the learned potential's quench.", "known_error": "It was 4% from the measured density (root mean square) in 45 oxide glasses and dense films.", "g_per_cm3": 7.65}, "thermal_conductivity": {"method": "Calculated by the harmonic theory of Allen and Feldman, in r²SCAN+rVV10 without spin, by our plane-wave PAW DFT code. That relaxed the cell's atoms again at its volume, to 0.003 eV/Å, and found its force constants by perturbation theory, at 500 eV and Γ. They were interpolated to 4×4×4 wavevectors, with the long-ranged forces of the Born charges. A mode's diffusivity sums its couplings to the others by the heat flux, and we gave that sum's delta function a Gaussian's standard deviation of 0.85 meV, which is four spacings of the lower half of the modes. The modes have Bose–Einstein statistics, and the structure is frozen at every temperature. Anharmonicity, the long free paths of sound waves, any electrons' heat and a film's interfaces are left out.", "known_error": "It usually reads low, and it failed its check on films. For about 55 bulk oxide glasses at room temperature, it gave a median 0.8 of the measured value, and 0.65 to 1.1 for eight in ten. About a quarter of those were measured as diffusivities, which we multiplied by our own heat capacities. For 19 oxide and nitride films the median was 0.8 too, but that range was 0.5 to 1.6, and it predicted the changes between one laboratory's films no better than assuming none. In–Zn and In–Ga–Zn oxides read 0.45 to 0.75, and no oxide of Hf or Zr could be checked. Other temperatures are nearly unchecked, and the cold values can be much lower still, as Si₃N₄'s was at 100 K.", "cautions": ["Some of these results are doubtful; see the notes after them."], "at_300_k_w_per_m_k": 0.584, "along_x_y_and_z_at_300_k_w_per_m_k": [0.583, 0.602, 0.568], "by_temperature_w_per_m_k": {"100 K": 0.36, "150 K": 0.445, "200 K": 0.507, "250 K": 0.552, "300 K": 0.584, "400 K": 0.624, "500 K": 0.647, "600 K": 0.66}, "notes_on_the_results": {"cautions": ["In this cell, some interpolated modes away from Γ are imaginary, and are left out."]}}, "dielectric_response": {"method": "Perturbation theory in r²SCAN+rVV10 by our DFT code, on a shifted 2×2×2 mesh, with the ions' part from the harmonic modes at Γ. One soft mode can dominate that part in a cell.", "known_error": "These weren't themselves checked against measurements. In 356 oxide cells both constants were a median 2% above those of a method in VASP, whose static constant erred by about 25% against measured oxides. That one was 1.6 to 1.8 times too high for five of nine films with much La or Zr, and only 0.4 to 0.6 of the four highest measured constants, those of Nb₂O₅, SrTa₂O₆, LaLuO₃ and a bismuth borate.", "electronic_dielectric_constant": 4.81, "static_dielectric_constant": 18.3, "mean_born_charges_e": {"Ba": 2.81, "Hf": 4.11, "N": -2.99, "O": -2.54}}, "run_times": ["r²SCAN+rVV10 relaxation, perturbation theory with a field and Allen–Feldman sums in our DFT code (97 atoms): 1,027 s on 16 vCPUs (AMD EPYC)."]}